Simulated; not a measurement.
{"formula": "Zr4FeRh", "space_group": "I422", "property": "plasma frequency and Fermi velocity", "method": {"name": "r²SCAN", "program": "The DFT code and BoltzTraP2 26.3.1", "known_error": "In our tests on 28 metals, its plasma frequencies missed the measured ones by 13% in the median and were mostly too high, most of all in the magnets Fe and FeSn, at 1.7 and 2.6 times the measured."}, "notes": ["BoltzTraP2 interpolated the bands from 163 irreducible k-points. The sums over the Fermi surface are at 300 K, without spin–orbit coupling. The plasma frequency is Drude's, unscreened. All electrons are taken to have one mean free path λ, which isn't calculated. Correlations that make electrons heavier are left out.", "These are the figures of the magnetic order that is given, and can change much with that order.", "The remaining notes are on the crystal's structure and ground state.", "r²SCAN puts the magnetic metals Cr, Fe and Co too low in energy beside many of their compounds, so one that has been made can seem unstable, most of all where that element is among its competing phases.", "r²SCAN can give a metal moments that are too large, or that the real one lacks, and can choose the wrong order."], "caution": "The crystal's structure or ground state is in some doubt; see the notes after the results.", "structure": {"cell": {"a": 6.618, "c": 5.348}, "sites": [["Zr", "8j", 0.1628, 0.6628, 0.25], ["Fe", "2a", 0, 0, 0], ["Rh", "2b", 0, 0, 0.5]], "relaxed_in": "r²SCAN", "starting_structure": "a calculated one, made by putting other elements into a structure from the Materials Project or the Crystallography Open Database and relaxing it with the learned potential PET-OMat"}, "values": {"plasma_frequency_eV": 2.81, "rms_fermi_velocity_1e5_m_per_s": 2.4, "resistivity_times_mean_free_path_1e-16_ohm_m2": 16.9, "lowest_plasma_frequency_eV": 2.79, "highest_plasma_frequency_eV": 2.85, "resistivity_times_mean_free_path_along_best_axis_1e-16_ohm_m2": 16.8, "resistivity_times_mean_free_path_along_worst_axis_1e-16_ohm_m2": 17.0, "spin_polarisation_of_current_percent": 13}, "ground_state": {"method": "r²SCAN", "program": "dft", "energy_above_hull_meV_per_atom": 62, "magnetic_order": "ferromagnetic"}, "notes_on_the_results": {"notes": ["The plasma frequency is 2.79 eV in the ab plane and 2.85 along c, with a root mean square of 2.81.", "The resistivity times λ is 16.8 × 10⁻¹⁶ Ω m² in the ab plane and 17.0 along c, with a harmonic mean of 16.9.", "The mean plasma frequency is 2.11 eV for the majority spin and 1.86 eV for the minority spin, which add in squares. In these sums the two spins have 0.47 and 0.55 states per eV and atom, with root-mean-square velocities of 2.66 and 2.16 × 10⁵ m/s. With one relaxation time, the current's spin polarisation is 13%, in favour of the majority spin.", "The remaining notes are on the crystal's structure and ground state.", "Another structure of this formula, one from Alexandria in space group P4/mcc, lies 9 meV per atom below the crystal."]}, "run_times": {"this_property": ["r²SCAN single point with band energies (6 atoms, 9×9×9 k-mesh, bands at 75 k-points, spin-polarised): 50 s on 4 vCPUs (AMD EPYC).", "r²SCAN single point with band energies, 2 runs (6 atoms, 9×9×9 k-mesh, spin-polarised): 18 s (bands at 163 k-points) and 25 s (bands at 320 k-points) on 16 vCPUs (AMD EPYC).", "BoltzTraP2, band interpolation and Boltzmann transport, 2 runs (6 atoms, 12 bands): 5 s (75 irreducible k-points) and 5 s (163 irreducible k-points) on 4 vCPUs (AMD EPYC).", "Together these used 15 vCPU-minutes."]}}